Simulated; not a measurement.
{"material": "amorphous Ge₃₉Se₅₃S₈", "family": "infrared chalcogenide glasses", "design": {"base": "Se", "second": "Ge", "second_percent": 39, "third": "S", "third_percent": 8, "fourth": null, "fourth_percent": 0}, "nominal_atomic_percent": {"Ge": 39.0, "S": 8.0, "Se": 53.0}, "method": "One cell of this glass, which learned potentials quenched from the melt and DFT then relaxed. One cell's values scatter about the glass's. The melts were cooled under a load, which was chosen to bring six trial glasses near their measured densities. So fast a quench leaves more disorder than a real glass has, and the composition may really crystallise or unmix. VASP then calculated the cells in r²SCAN+rVV10 at one k-point, without spin. A learned potential proposes how the ions follow a strain or a field, and directions in which it slides are pinned. That can leave one cell's modulus a fifth too high. The moduli are Voigt's averages, an upper bound. Neighbours are counted within 0.4 Å of the sum of their covalent radii but not across four-membered rings, and their means are over the atoms. The mean bond length averages each kind of bond's median. The formation energy is from the elements' crystals and molecules, with no correction. The electrons' responses are plain r²SCAN's. The spectrum is of independent electrons on a finer mesh, with the empty bands raised by HSE06's shift. Tauc's line is fitted where α is 100,000 to 400,000 per cm. The index is at 1550 nm, from that spectrum alone. The index leaves out the defects' absorption, below the Tauc gap or under 0.25 eV in r²SCAN. A nearly gapless cell's index can be a fifth from the others'.", "check_against_measurements": {"summary": "Against measurements on chalcogenide films and glasses, this method's mean error, and its root-mean-square error in a change, were: density 3% low and 4% (32 cases, and 1 with no value); Young's modulus 14% low and 20% (32 cases); index 7% high and 11% (18 cases); dielectric constant κ 4% high and 24% (8 cases, and 2 with no value); Tauc gap 22% low and 29% (27 cases). Over amorphous materials of all sorts, they were 1% high and 2% for 50 bond lengths, and 1% high and 13% for 53 coordination numbers. Between like materials the Tauc gap did no better than predicting no change. There were too few cases to judge dielectric constant κ. No formation energy or thermal conductivity was compared.", "properties": {"density": {"bar": "met", "least_change_taken_as_resolved": "10%"}, "Young's modulus": {"bar": "missed, with an error in a change of 20%, against a bar of 13% and 44% for predicting no change", "least_change_taken_as_resolved": "22%"}, "refractive index": {"bar": "missed, with an error in a change of 11%, against a bar of 3.5% and 22% for predicting no change", "least_change_taken_as_resolved": "13%"}, "mean bond length": {"bar": "missed, with an error in a change of 2.7% among films, against a bar of 2% and 22% for predicting no change", "least_change_taken_as_resolved": "4%"}, "mean coordination number": {"bar": "missed, with an error in a change of 13% (15% among films), against a bar of 10% and 69% for predicting no change", "least_change_taken_as_resolved": "17%"}}, "failed": {"Tauc gap, between like materials": "an error in a change of 29%, against a bar of 9% and 24% for predicting no change"}}, "atoms_in_the_cell": {"Ge": 39, "S": 8, "Se": 53}, "density_g_per_cm3": 4.338, "youngs_modulus_gpa": 22.286, "mean_coordination": 2.7, "mean_bond_length_angstrom": 2.39, "formation_energy_ev_per_atom": -0.179, "bulk_modulus_gpa": 16.088, "shear_modulus_gpa": 8.78, "failures": [], "structure_from_the_learned_potential": {"cubic_cell_side_angstrom": 13.99, "positions_angstrom": {"Ge": [[12.598, 0.019, 1.651], [10.027, 10.698, 10.737], [1.899, 0.444, 10.583], [7.194, 12.144, 7.769], [10.84, 2.105, 3.09], [1.492, 1.438, 3.219], [1.777, 10.014, 7.625], [11.649, 5.693, 10.782], [4.517, 6.065, 0.02], [10.538, 6.866, 8.922], [7.165, 9.894, 4.774], [4.075, 5.739, 11.027], [11.408, 4.617, 13.89], [0.724, 7.179, 12.768], [11.169, 11.464, 13.936], [13.866, 8.8, 4.806], [13.471, 3.316, 5.518], [4.658, 1.489, 2.137], [7.76, 0.285, 10.367], [3.371, 5.184, 3.228], [8.232, 9.766, 13.674], [9.076, 3.333, 1.783], [10.472, 8.994, 6.525], [10.337, 9.427, 3.288], [2.302, 13.555, 0.358], [3.31, 11.849, 11.865], [0.04, 9.602, 1.074], [6.95, 4.732, 2.283], [3.027, 9.57, 10.745], [8.392, 1.404, 7.049], [9.792, 2.685, 10.31], [8.36, 5.303, 6.908], [4.129, 11.2, 6.142], [1.219, 2.446, 8.554], [4.4, 4.392, 8.325], [8.063, 3.481, 12.107], [0.493, 5.254, 4.276], [6.7, 13.748, 4.114], [7.551, 7.402, 1.877]], "S": [[5.23, 3.958, 10.396], [11.899, 10.788, 1.993], [0.684, 0.255, 8.726], [9.768, 2.754, 13.672], [7.142, 12.14, 10.015], [11.97, 13.547, 13.597], [9.977, 0.431, 10.272], [3.991, 9.596, 7.688]], "Se": [[0.627, 8.053, 6.939], [10.353, 5.333, 2.059], [5.868, 4.927, 6.613], [10.202, 6.25, 12.497], [7.784, 1.921, 4.846], [2.086, 9.037, 13.029], [13.871, 6.648, 10.642], [13.589, 3.99, 7.801], [4.913, 3.422, 3.664], [8.879, 12.032, 13.841], [8.258, 9.061, 11.452], [9.659, 8.339, 0.99], [5.221, 13.167, 6.935], [7.303, 9.857, 7.2], [1.402, 9.476, 3.171], [0.773, 13.022, 2.198], [1.39, 4.455, 2.197], [13.444, 7.116, 0.707], [8.22, 6.465, 9.044], [1.61, 2.763, 10.895], [3.756, 0.016, 3.697], [2.529, 6.078, 5.238], [4.098, 13.683, 10.522], [4.972, 10.468, 4.052], [4.188, 7.11, 2.083], [0.372, 1.158, 5.399], [9.851, 3.123, 7.885], [1.034, 12.936, 12.327], [9.173, 13.138, 6.934], [12.284, 10.434, 5.405], [11.197, 9.167, 9.016], [6.251, 9.289, 0.893], [6.799, 0.728, 1.72], [3.241, 2.569, 7.33], [11.909, 10.0, 12.32], [0.956, 10.529, 9.756], [1.833, 11.776, 6.028], [7.689, 7.637, 4.335], [6.653, 1.539, 8.629], [4.024, 11.986, 0.211], [6.924, 1.212, 12.313], [11.275, 6.578, 6.711], [5.361, 7.341, 12.219], [11.148, 3.382, 5.056], [3.011, 6.25, 9.021], [11.011, 13.713, 3.358], [12.031, 3.333, 10.852], [2.496, 5.233, 12.911], [3.129, 1.783, 0.279], [5.791, 4.097, 0.196], [8.678, 11.26, 3.629], [12.762, 6.864, 3.896], [12.873, 2.358, 1.752]]}}, "structure_relaxed_by_dft": {"cubic_cell_side_angstrom": 14.068, "positions_angstrom": {"Ge": [[12.662, 0.219, 1.589], [10.075, 10.735, 10.761], [1.881, 0.455, 10.62], [7.234, 12.163, 7.878], [10.902, 2.296, 3.063], [1.661, 1.452, 3.332], [1.818, 10.09, 7.661], [11.755, 5.628, 10.854], [4.541, 6.081, 14.044], [10.602, 6.789, 9.014], [7.251, 9.971, 4.824], [4.029, 5.747, 11.04], [11.147, 4.628, 14.011], [0.686, 7.218, 12.833], [11.23, 11.646, 14.02], [13.965, 8.893, 4.788], [13.546, 3.431, 5.492], [4.728, 1.384, 2.199], [7.767, 0.241, 10.477], [3.362, 5.21, 3.213], [8.357, 9.793, 13.716], [8.905, 3.319, 1.911], [10.527, 8.969, 6.631], [10.55, 9.717, 3.361], [2.321, 13.64, 0.352], [3.323, 11.863, 11.926], [0.055, 9.733, 1.028], [6.784, 4.801, 2.375], [3.014, 9.582, 10.782], [8.484, 1.322, 7.156], [9.8, 2.626, 10.395], [8.461, 5.215, 6.997], [4.192, 11.23, 6.172], [1.172, 2.468, 8.558], [4.401, 4.374, 8.333], [7.936, 3.536, 12.037], [0.485, 5.353, 4.24], [6.855, 13.69, 4.156], [7.994, 7.442, 1.951]], "S": [[5.167, 3.933, 10.427], [12.023, 11.088, 2.018], [0.642, 0.268, 8.773], [9.578, 2.852, 13.822], [7.115, 12.17, 10.143], [12.02, 13.738, 13.629], [9.994, 0.361, 10.469], [4.033, 9.655, 7.757]], "Se": [[0.635, 8.152, 6.94], [10.039, 5.485, 1.982], [6.001, 4.75, 6.68], [10.315, 6.373, 12.541], [7.906, 1.78, 4.921], [2.068, 9.074, 13.061], [13.983, 6.55, 10.704], [13.642, 4.06, 7.805], [4.883, 3.377, 3.685], [8.901, 12.107, 13.871], [8.375, 9.025, 11.51], [9.943, 8.568, 0.962], [5.293, 13.19, 6.964], [7.369, 9.878, 7.257], [1.402, 9.598, 3.146], [0.74, 13.287, 2.206], [1.386, 4.57, 2.138], [13.489, 7.23, 0.689], [8.284, 6.329, 9.161], [1.59, 2.784, 10.904], [3.729, 13.994, 3.743], [2.536, 6.158, 5.208], [4.071, 13.717, 10.552], [5.011, 10.366, 4.11], [4.32, 7.099, 2.086], [0.312, 1.234, 5.393], [10.033, 2.969, 7.942], [1.073, 12.976, 12.383], [9.269, 13.131, 7.131], [12.34, 10.488, 5.423], [11.263, 9.108, 9.123], [6.455, 9.115, 0.895], [6.885, 0.622, 1.786], [3.197, 2.592, 7.314], [12.002, 10.204, 12.38], [0.95, 10.558, 9.802], [1.901, 11.856, 6.067], [7.901, 7.722, 4.386], [6.715, 1.496, 8.708], [3.935, 11.958, 0.277], [6.882, 1.269, 12.363], [11.371, 6.554, 6.808], [5.386, 7.321, 12.217], [11.219, 3.665, 4.953], [3.05, 6.284, 8.989], [11.052, 13.979, 3.283], [12.058, 3.269, 11.032], [2.512, 5.248, 12.969], [3.297, 1.741, 0.274], [5.861, 4.129, 0.205], [8.693, 11.445, 3.692], [12.805, 6.969, 3.925], [12.871, 2.578, 1.657]]}}, "run_times": ["melt and quench on a learned NEP in LAMMPS, and an anneal on PET-MAD-S 1.6, 6 runs (100 atoms): 791 to 1,553 s each on 4 vCPUs (AMD EPYC).", "r²SCAN+rVV10 relaxation in VASP, 6 runs (100 atoms): 413 to 3,559 s each on 16 vCPUs (AMD EPYC).", "r²SCAN response to a field in VASP, 4 runs (100 atoms): 1,099 to 2,267 s each on 16 vCPUs (AMD EPYC, Intel Xeon).", "r²SCAN+rVV10 force constants in VASP, 4 runs (100 atoms): 463 to 711 s each on 16 vCPUs (AMD EPYC).", "r²SCAN+rVV10 elastic constants in VASP, 6 runs (100 atoms): 854 to 1,488 s each on 16 vCPUs (AMD EPYC, Intel Xeon).", "HSE06 levels in VASP, 4 runs (100 atoms): 123 to 254 s each on 16 vCPUs (AMD EPYC).", "r²SCAN optical spectrum in VASP, 4 runs (100 atoms): 402 to 1,137 s each on 16 vCPUs (AMD EPYC, Intel Xeon)."]}